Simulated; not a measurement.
{"formula": "Ca2RhPt3Al4", "space_group": "P-4m2", "property": "relaxed structure and formation energy", "method": {"name": "r²SCAN", "program": "our DFT code", "known_error": "On alloys and other crystals with few anions or none in our tests, it missed measured formation enthalpies by 0.05 eV per atom and volumes by 1.5% on average. Its competing phases and elements may have used any of our builds. Put on one zero, their energies agreed within 0.13 meV per atom in nine of ten, but about one magnetic run in fifty ended in another state."}, "notes": ["A learned potential took the relaxation's first steps, and DFT finished it. No distortion of lower symmetry was looked for, except any that an order of spins or orbitals brings, so the crystal may be unstable against one.", "The values with spin–orbit coupling rest on a further run, with no atom moved. All the others leave it out. In our tests on six compounds, our DFT code and VASP differed by 0.01 eV per atom on average in the coupling's effect on the formation energy.", "The hull is built from a list of measured and predicted phases of these elements, in the same method. Most of those were relaxed by a learned potential and then loosely by DFT, which in a few left the potential's cell as it was.", "In our tests the cohesive energies of 22 transition metals missed by 0.4 eV per atom on average, and a compound carries its elements' errors in proportion.", "The states at the Fermi level are averaged over about 0.1 eV.", "A label such as Pt1 counts that element's sites, in the structure's order.", "The formation energy is relative to fcc Ca, fcc Rh, fcc Pt and fcc Al.", "Our list of phases has no other structure of this formula, so none was compared."], "values": {"formation_energy_eV_per_atom": -1.077, "energy_above_hull_meV_per_atom": 20, "cohesive_energy_eV_per_atom": 5.18, "band_gap_eV": 0.0, "states_at_fermi_level_per_eV_per_atom": 0.36, "unenhanced_sommerfeld_coefficient_mJ_per_K2_per_mol_of_atoms": 0.85, "density_g_per_cm3": 7.9, "volume_Å3_per_atom": 18.41, "magnetic_order": "none", "formation_energy_with_spin_orbit_eV_per_atom": -1.063, "band_gap_with_spin_orbit_eV": 0.0, "states_at_fermi_level_with_spin_orbit_per_eV_per_atom": 0.35, "dimensions_of_bonding": 3, "is_polar": false, "nearest_neighbours_Å": {"Pt–Al": 2.47, "Rh–Al": 2.47, "Ca–Al": 3.24}, "neighbours": {"Ca": "8 Al (4 at 3.24 and 4 at 3.39 Å), 6 Pt (4 at 3.25 and 2 at 3.26 Å) and 2 Rh at 3.26 Å", "Rh": "4 Al at 2.47 Å, 4 Pt at 3.00 Å and 4 Ca at 3.26 Å [distorted cuboctahedron]", "Pt1": "4 Al at 2.47 Å, 4 Rh at 3.00 Å and 4 Ca at 3.26 Å [distorted cuboctahedron]", "Pt2": "5 Al (1 at 2.49 and 4 at 2.52 Å) and 4 Ca at 3.25 Å", "Al1 and Al2": "4 Pt at 2.52 Å, 4 Al at 3.00 Å and 4 Ca at 3.39 Å [distorted cuboctahedron]", "Al3": "2 Rh at 2.47 Å, 3 Pt (2 at 2.47 and 1 at 2.49 Å) and 4 Ca at 3.24 Å"}, "lowest_mixture_of_other_formulas": [{"formula": "CaPt2Al2", "space_group": "I4/mmm", "share_of_atoms": 0.5, "formation_energy_eV_per_atom": -1.108, "structure_is_from": "OQMD"}, {"formula": "CaPtAl", "space_group": "Pnma", "share_of_atoms": 0.3, "formation_energy_eV_per_atom": -1.034, "structure_is_from": "the Materials Project"}, {"formula": "RhAl", "space_group": "Pm-3m", "share_of_atoms": 0.2, "formation_energy_eV_per_atom": -1.167, "structure_is_from": "the Materials Project"}], "energy_above_that_mixture_meV_per_atom": 20}, "structure": {"cell": {"a": 4.238, "c": 10.249}, "sites": [["Ca", "2g", 0, 0.5, 0.2423], ["Rh", "1a", 0, 0, 0], ["Pt", "1b", 0.5, 0.5, 0], ["Pt", "2g", 0, 0.5, 0.6339], ["Al", "1c", 0.5, 0.5, 0.5], ["Al", "1d", 0, 0, 0.5], ["Al", "2g", 0, 0.5, 0.8769]], "relaxed_in": "r²SCAN", "before_relaxation": {"source": "a calculated one from the Alexandria database", "space_group": "P-4m2", "cell": {"a": 4.273, "c": 10.271}, "sites": [["Ca", "2g", 0, 0.5, 0.2422], ["Rh", "1a", 0, 0, 0], ["Pt", "1b", 0.5, 0.5, 0], ["Pt", "2g", 0, 0.5, 0.6336], ["Al", "1c", 0.5, 0.5, 0.5], ["Al", "1d", 0, 0, 0.5], ["Al", "2g", 0, 0.5, 0.8765]]}}, "notes_on_the_results": {"notes": ["No lower state came from starting with parallel spins."]}, "run_times": {"relaxation_and_ground_state": ["The learned potential PET-MAD, first guess at the structure, which DFT may not use (10 atoms): 12 s on 4 vCPUs (AMD EPYC).", "Our DFT code, r²SCAN single point, 5 runs (10 atoms): from 11 s (196 k-points, light settings) to 21 s (486 k-points) on 4 vCPUs (AMD EPYC), summing to 84 s.", "Our DFT code, r²SCAN relaxation (10 atoms, 196 k-points, 6 steps): 18 s on 4 vCPUs (AMD EPYC).", "Our DFT code, r²SCAN relaxation (10 atoms, 486 k-points, 4 steps): 14 s on 16 vCPUs (AMD EPYC).", "Our DFT code, r²SCAN single point with band energies (10 atoms, 256 k-points, bands at 126 k-points): 14 s on 16 vCPUs (AMD EPYC).", "Our DFT code, r²SCAN single point with density of states (10 atoms, 147 k-points, 1,176-point k-mesh for the density of states): 16 s on 4 vCPUs (AMD EPYC).", "Our DFT code, r²SCAN+SOC single point with density of states (10 atoms, 147 k-points, 1,176-point k-mesh for the density of states): 36 s on 16 vCPUs (AMD EPYC).", "Together these used 26 vCPU-minutes."]}}